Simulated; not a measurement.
{"formula": "YbZnIn", "space_group": "P6_3/mmc", "property": "orbital make-up of the electronic states", "method": {"name": "r²SCAN, with Löwdin's projections of the states", "program": "our DFT code", "known_error": "In our tests on 61 crystals, our DFT code and VASP agreed within 0.05 eV on a centre and 1 point on a share nine times in ten, but another choice of orbitals often changes a share by 10 to 60% of itself, and typically moves a centre by 0.1 eV, or by 0.3 for an early metal's d and 0.7 for a metal's p."}, "notes": ["Our DFT code projects the states on free atoms' orbitals, made orthogonal by Löwdin's method, and our own script averages over energy, so counts and shares are approximate.", "A shell's centre is the mean energy of the middle 80% of its filled states, over all its element's atoms, and its marks are the means around their 10% and 90% points. Its count includes its share of the bonds, so a formally empty shell has one too.", "In our tests against measurement (in arXiv:1505.05245 and arXiv:2007.11150), r²SCAN put the d states of Zn and Cd 1.6 to 3.2 eV too high.", "Energies are from the Fermi level, and states are counted down to −12 eV, or −17 for Yb 5d, Zn 3d, In 5s and In 5p. A shell may have gaps between its marks, so its centre is a mean and needn't be a level. Weight in a distant band can pull a mark far out, and the centre too.", "Densities of states are of both spins, and are converged to about 5%, except beside narrow peaks and in dips. Those at the Fermi level are averaged over about 0.1 eV, so beside a steep edge they take in its tail.", "The rest of the states lies in shells that aren't named, such as most elements' outer s, or in no orbital, as between the atoms. Most metals' empty p shells aren't projected on, so their neighbours' counts and shares take in part of that weight.", "The d shell of Yb is wide enough to take in part of the neighbours' states, so its weight in the filled states and at the Fermi level can be too high.", "These states are calculated without spin–orbit coupling, which would split In 5p and Yb 4f.", "The remaining notes are on the crystal's structure and ground state.", "A real form can lie above another if it is made at high pressure or temperature. DFT can also misrank two forms, as r²SCAN puts rutile above anatase, and hcp Co above bcc.", "r²SCAN binds trivalent Yb too weakly, by about 0.6 eV for each Yb atom beyond its usual error, and divalent YbCl₂ by 0.4, in our tests against measurement. It also puts Yb's filled 4f levels too high, which narrows the gap of a compound of divalent Yb or closes it."], "caution": "The crystal's structure or ground state is in some doubt; see the notes after the results.", "values": {"filled_shells": {"Yb 5d": {"electrons_per_atom": 2.1, "centre_eV": -2.99, "lower_mark_eV": -6.9, "upper_mark_eV": -0.4}, "Yb 4f": {"electrons_per_atom": 13.7, "centre_eV": -0.32, "lower_mark_eV": -0.4, "upper_mark_eV": -0.2}, "Zn 3d": {"electrons_per_atom": 9.9, "centre_eV": -7.45, "lower_mark_eV": -7.7, "upper_mark_eV": -7.3}, "In 5s": {"electrons_per_atom": 1.1, "centre_eV": -5.93, "lower_mark_eV": -8.0, "upper_mark_eV": -2.7}, "In 5p": {"electrons_per_atom": 2.7, "centre_eV": -2.18, "lower_mark_eV": -5.6, "upper_mark_eV": -0.5}}, "states_at_the_fermi_level_per_eV_per_atom": 0.68, "mean_states_per_eV_per_atom_in_ranges_from_the_fermi_level": {"−1.5 to 0 eV": 3.52, "−0.3 to 0 eV": 5.53, "0 to 0.3 eV": 0.57, "0 to 1.5 eV": 0.45}, "shares_at_the_fermi_level_percent": {"Yb 4f": 47, "Yb 5d": 25, "In 5p": 22, "In 5s": 1, "Zn 3d": 1, "the rest": 6}, "states_at_the_fermi_level_per_eV_per_atom_of_its_element": {"Yb 5d": 0.5, "Yb 4f": 0.95, "Zn 3d": 0.011, "In 5s": 0.015, "In 5p": 0.44}}, "structure": {"cell": {"a": 4.691, "c": 7.139}, "sites": [["Yb", "2a", 0, 0, 0], ["Zn", "2c", "1/3", "2/3", 0.25], ["In", "2d", "1/3", "2/3", 0.75]], "relaxed_in": "r²SCAN", "starting_structure": "a calculated one from the Materials Project"}, "ground_state": {"method": "r²SCAN", "program": "our DFT code", "energy_above_hull_meV_per_atom": 13, "magnetic_order": "none"}, "notes_on_the_results": {"notes": ["Within 1.5 eV of the Fermi level the density of states, per eV and atom and averaged over about 0.1 eV, is highest (20.22) at −0.30 eV. It stays above half of that from −0.42 to −0.23 eV. Within 1.5 eV of the Fermi level it is lowest (0.35) at +0.80 eV.", "The remaining notes are on the crystal's structure and ground state.", "The crystal lies 13 meV per atom above another structure of this formula, one from OQMD in space group Pnma.", "Spin–orbit coupling takes the ground state's density of states at the Fermi level from 0.68 to 1.12 per eV per atom. So large a change may come from a sharp peak, and is then unreliable."]}, "run_times": {"this_property": ["Our DFT code, r²SCAN single point with density of states (6 atoms, 405 k-points, 2,304-point k-mesh for the density of states): 41 s on 4 vCPUs (AMD EPYC)."]}}